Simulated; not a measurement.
{"formula": "Nb4ZnB", "space_group": "P4/mcc", "property": "orbital make-up of the electronic states", "method": {"name": "r²SCAN, with Löwdin's projections of the states", "program": "our DFT code", "known_error": "In our tests on 61 crystals, our DFT code and VASP agreed within 0.05 eV on a centre and 1 point on a share nine times in ten, but another choice of orbitals often changes a share by 10 to 60% of itself, and typically moves a centre by 0.1 eV, or by 0.3 for an early metal's d and 0.7 for a metal's p."}, "notes": ["Our DFT code projects the states on free atoms' orbitals, made orthogonal by Löwdin's method, and our own script averages over energy, so counts and shares are approximate.", "A shell's centre is the mean energy of the middle 80% of its filled states, over all its element's atoms, and its marks are the means around their 10% and 90% points. Its count includes its share of the bonds, so a formally empty shell has one too.", "In our tests against measurement (in arXiv:1505.05245 and arXiv:2007.11150), r²SCAN put the d states of Zn and Cd 1.6 to 3.2 eV too high.", "Energies are from the Fermi level, and states are counted down to −17 eV. A shell may have gaps between its marks, so its centre is a mean and needn't be a level. Weight in a distant band can pull a mark far out, and the centre too.", "Densities of states are of both spins, and are converged to about 5%, except beside narrow peaks and in dips. Those at the Fermi level are averaged over about 0.1 eV, so beside a steep edge they take in its tail.", "The rest of the states lies in shells that aren't named, such as most elements' outer s, or in no orbital, as between the atoms. Most metals' empty p shells aren't projected on, so their neighbours' counts and shares take in part of that weight."], "structure": {"cell": {"a": 6.026, "c": 5.042}, "sites": [["Nb", "8m", 0.1823, 0.3635, 0], ["Zn", "2a", 0, 0, 0.25], ["B", "2c", 0.5, 0.5, 0.25]], "relaxed_in": "r²SCAN", "starting_structure": "a calculated one from the Alexandria database"}, "values": {"filled_shells": {"Nb 4d": {"electrons_per_atom": 4.3, "centre_eV": -1.98, "lower_mark_eV": -4.8, "upper_mark_eV": -0.6}, "Zn 3d": {"electrons_per_atom": 9.9, "centre_eV": -7.2, "lower_mark_eV": -7.6, "upper_mark_eV": -6.8}, "B 2p": {"electrons_per_atom": 2.5, "centre_eV": -3.05, "lower_mark_eV": -5.4, "upper_mark_eV": -1.0}}, "states_at_the_fermi_level_per_eV_per_atom": 0.71, "mean_states_per_eV_per_atom_in_ranges_from_the_fermi_level": {"−1.5 to 0 eV": 0.93, "−0.3 to 0 eV": 0.61, "0 to 0.3 eV": 0.65, "0 to 1.5 eV": 0.51}, "shares_at_the_fermi_level_percent": {"Nb 4d": 82, "B 2p": 4, "Zn 3d": 1, "the rest": 13}, "states_at_the_fermi_level_per_eV_per_atom_of_its_element": {"Nb 4d": 0.88, "Zn 3d": 0.032, "B 2p": 0.17}}, "ground_state": {"method": "r²SCAN", "program": "our DFT code", "energy_above_hull_meV_per_atom": 51, "magnetic_order": "none"}, "notes_on_the_results": {"notes": ["Within 1.5 eV of the Fermi level the density of states, per eV and atom and averaged over about 0.1 eV, is highest (1.33) at −0.90 eV. It stays above half of that from −2.38 to −0.58 eV, which reaches beyond those 1.5 eV. Within 1.5 eV of the Fermi level it is lowest (0.26) at +0.95 eV."]}, "run_times": {"this_property": ["Our DFT code, r²SCAN single point with density of states (12 atoms, 252 k-points, 1,573-point k-mesh for the density of states): 13 s on 16 vCPUs (AMD EPYC)."]}}